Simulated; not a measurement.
{"series": "Wet etching by HF, with 3 further water molecules: SiH₂ in a ring of SiH₂", "what_changes": "the ring's size", "about": "These values are gathered from the members' own records, and the series may have further members that aren't given here. A pair of members is compared in the methods that have both. The methods disagree on it if two put it in opposite orders, each by more than any stated margin, and it's otherwise too close to tell if one is within that margin. Signs are counted likewise. A percentage is null where the mean size is within the margin. Agreement between methods doesn't show that they're right.", "quantities": [{"quantity": "the free-energy barrier at 25 °C, in kJ/mol, as the largest rise from the separate reactants, their complex or an intermediate", "methods_and_checks": ["Each cluster is a free molecule, whose name gives the bond that breaks after a dash, or as atoms 1 and 2 of its SMILES, and one step's rate isn't a film's etch rate. The functionals' values are def2-TZVPD single points by PySCF 2.15.1, in SMD water unless another continuum is named, on B3LYP-D4's structures, which a learned potential proposed, and with B3LYP-D4's vibrations. Any CCSD(T) is Psi4 1.11's DLPNO, with MP2's correction to the basis limit and ωB97M-V's solvation. The separate reactants are the cluster alone, and the etchant with its waters, each at 1 mol/L but for water, which is pure. Every method's barrier is along the path whose top is the lowest found by ωB97M-V, though it may start from a minimum beside that path, and every method's highest free energy is on that same path, which needn't be the lowest by the other methods. These calculations missed their check against measurements. ωB97M-V's barriers are 13 kJ/mol (17%) off on average for molecules in water, and order 49 of 53 clearly different pairs rightly, but its differences are about as far off as the measured ones are large. Against films' etch rates it's 27 kJ/mol (30%) off for Si, Ge and their compounds, and 44 (54%) too low for metals' oxides. It orders only 24 of 35 clear pairs of films rightly, and wrongly makes nitride faster than silica in dilute HF, and Ge slower than Si in H₂O₂."], "members": [{"member": "SiH₂–SiH₂ in the ring SiH₂(SiH₂)₃", "note": "Associative.", "ωB97M-V": 73.5, "PBE0-D3(BJ)": 73.3, "r²SCAN-D4": 68.1, "LC-ωPBE-D3(BJ)": 81.6, "CCSD(T)": 86.9, "ωB97M-V in C-PCM": 86.5}, {"member": "SiH₂–SiH₂ in the ring SiH₂(SiH₂)₄", "note": "Direct.", "ωB97M-V": 103.5, "PBE0-D3(BJ)": 108.0, "r²SCAN-D4": 102.7, "LC-ωPBE-D3(BJ)": 118.1, "CCSD(T)": 120.0, "ωB97M-V in C-PCM": 115.5}, {"member": "SiH₂–SiH₂ in the ring SiH₂(SiH₂)₅", "note": "Associative.", "ωB97M-V": 99.9, "PBE0-D3(BJ)": 106.2, "r²SCAN-D4": 100.5, "LC-ωPBE-D3(BJ)": 114.5, "ωB97M-V in C-PCM": 110.5}], "agreement": {"margin": 4.0, "all methods": {"on_each_member's_sign": {"agree": 3, "disagree": 0}, "on_each_pair's_order": {"agree": 2, "disagree": 0, "too_close_to_tell": 1}}, "PBE0-D3(BJ) against ωB97M-V": {"on_each_member's_sign": {"agree": 3, "disagree": 0}, "on_each_pair's_order": {"agree": 2, "disagree": 0, "too_close_to_tell": 1}, "mean_difference": 3.53, "mean_absolute_difference_as_percent_of_the_mean_size": 4.0, "mean_absolute_difference_in_changes_between_members_as_percent_of_their_mean_size": 21.7}, "r²SCAN-D4 against ωB97M-V": {"on_each_member's_sign": {"agree": 3, "disagree": 0}, "on_each_pair's_order": {"agree": 2, "disagree": 0, "too_close_to_tell": 1}, "mean_difference": -1.87, "mean_absolute_difference_as_percent_of_the_mean_size": 2.5, "mean_absolute_difference_in_changes_between_members_as_percent_of_their_mean_size": 20.0}, "LC-ωPBE-D3(BJ) against ωB97M-V": {"on_each_member's_sign": {"agree": 3, "disagree": 0}, "on_each_pair's_order": {"agree": 2, "disagree": 0, "too_close_to_tell": 1}, "mean_difference": 12.4, "mean_absolute_difference_as_percent_of_the_mean_size": 13.5, "mean_absolute_difference_in_changes_between_members_as_percent_of_their_mean_size": 21.7}, "ωB97M-V in C-PCM against ωB97M-V": {"on_each_member's_sign": {"agree": 3, "disagree": 0}, "on_each_pair's_order": {"agree": 2, "disagree": 0, "too_close_to_tell": 1}, "mean_difference": 11.9, "mean_absolute_difference_as_percent_of_the_mean_size": 12.9, "mean_absolute_difference_in_changes_between_members_as_percent_of_their_mean_size": 8.0}, "CCSD(T) against ωB97M-V": {"on_each_member's_sign": {"agree": 2, "disagree": 0}, "on_each_pair's_order": {"agree": 1, "disagree": 0}, "mean_difference": 15.0, "mean_absolute_difference_as_percent_of_the_mean_size": 16.9, "mean_absolute_difference_in_changes_between_members_as_percent_of_their_mean_size": 10.3}}}, {"quantity": "the path's highest free energy above the separate reactants at 25 °C, in kJ/mol", "methods_and_checks": ["Each cluster is a free molecule, whose name gives the bond that breaks after a dash, or as atoms 1 and 2 of its SMILES, and one step's rate isn't a film's etch rate. The functionals' values are def2-TZVPD single points by PySCF 2.15.1, in SMD water unless another continuum is named, on B3LYP-D4's structures, which a learned potential proposed, and with B3LYP-D4's vibrations. Any CCSD(T) is Psi4 1.11's DLPNO, with MP2's correction to the basis limit and ωB97M-V's solvation. The separate reactants are the cluster alone, and the etchant with its waters, each at 1 mol/L but for water, which is pure. Every method's barrier is along the path whose top is the lowest found by ωB97M-V, though it may start from a minimum beside that path, and every method's highest free energy is on that same path, which needn't be the lowest by the other methods. These calculations missed their check against measurements. ωB97M-V's barriers are 13 kJ/mol (17%) off on average for molecules in water, and order 49 of 53 clearly different pairs rightly, but its differences are about as far off as the measured ones are large. Against films' etch rates it's 27 kJ/mol (30%) off for Si, Ge and their compounds, and 44 (54%) too low for metals' oxides. It orders only 24 of 35 clear pairs of films rightly, and wrongly makes nitride faster than silica in dilute HF, and Ge slower than Si in H₂O₂."], "members": [{"member": "SiH₂–SiH₂ in the ring SiH₂(SiH₂)₃", "ωB97M-V": 73.5, "PBE0-D3(BJ)": 73.3, "r²SCAN-D4": 68.1, "LC-ωPBE-D3(BJ)": 81.6, "CCSD(T)": 86.9, "ωB97M-V in C-PCM": 86.5}, {"member": "SiH₂–SiH₂ in the ring SiH₂(SiH₂)₄", "ωB97M-V": 103.5, "PBE0-D3(BJ)": 108.0, "r²SCAN-D4": 102.7, "LC-ωPBE-D3(BJ)": 118.1, "CCSD(T)": 120.0, "ωB97M-V in C-PCM": 115.5}, {"member": "SiH₂–SiH₂ in the ring SiH₂(SiH₂)₅", "ωB97M-V": 99.9, "PBE0-D3(BJ)": 106.2, "r²SCAN-D4": 100.5, "LC-ωPBE-D3(BJ)": 114.5, "ωB97M-V in C-PCM": 110.5}], "agreement": {"margin": 4.0, "all methods": {"on_each_member's_sign": {"agree": 3, "disagree": 0}, "on_each_pair's_order": {"agree": 2, "disagree": 0, "too_close_to_tell": 1}}, "PBE0-D3(BJ) against ωB97M-V": {"on_each_member's_sign": {"agree": 3, "disagree": 0}, "on_each_pair's_order": {"agree": 2, "disagree": 0, "too_close_to_tell": 1}, "mean_difference": 3.53, "mean_absolute_difference_as_percent_of_the_mean_size": 4.0, "mean_absolute_difference_in_changes_between_members_as_percent_of_their_mean_size": 21.7}, "r²SCAN-D4 against ωB97M-V": {"on_each_member's_sign": {"agree": 3, "disagree": 0}, "on_each_pair's_order": {"agree": 2, "disagree": 0, "too_close_to_tell": 1}, "mean_difference": -1.87, "mean_absolute_difference_as_percent_of_the_mean_size": 2.5, "mean_absolute_difference_in_changes_between_members_as_percent_of_their_mean_size": 20.0}, "LC-ωPBE-D3(BJ) against ωB97M-V": {"on_each_member's_sign": {"agree": 3, "disagree": 0}, "on_each_pair's_order": {"agree": 2, "disagree": 0, "too_close_to_tell": 1}, "mean_difference": 12.4, "mean_absolute_difference_as_percent_of_the_mean_size": 13.5, "mean_absolute_difference_in_changes_between_members_as_percent_of_their_mean_size": 21.7}, "ωB97M-V in C-PCM against ωB97M-V": {"on_each_member's_sign": {"agree": 3, "disagree": 0}, "on_each_pair's_order": {"agree": 2, "disagree": 0, "too_close_to_tell": 1}, "mean_difference": 11.9, "mean_absolute_difference_as_percent_of_the_mean_size": 12.9, "mean_absolute_difference_in_changes_between_members_as_percent_of_their_mean_size": 8.0}, "CCSD(T) against ωB97M-V": {"on_each_member's_sign": {"agree": 2, "disagree": 0}, "on_each_pair's_order": {"agree": 1, "disagree": 0}, "mean_difference": 15.0, "mean_absolute_difference_as_percent_of_the_mean_size": 16.9, "mean_absolute_difference_in_changes_between_members_as_percent_of_their_mean_size": 10.3}}}, {"quantity": "the free energy of the whole reaction with the neutral reagent, between separate molecules with no explicit water at 25 °C, in kJ/mol", "methods_and_checks": ["Each cluster is a free molecule, whose name gives the bond that breaks after a dash, or as atoms 1 and 2 of its SMILES, and one step's rate isn't a film's etch rate. The functionals' values are def2-TZVPD single points by PySCF 2.15.1, in SMD water unless another continuum is named, on B3LYP-D4's structures, which a learned potential proposed, and with B3LYP-D4's vibrations. Any CCSD(T) is Psi4 1.11's DLPNO, with MP2's correction to the basis limit and ωB97M-V's solvation. The separate reactants are the cluster alone, and the etchant with its waters, each at 1 mol/L but for water, which is pure.", "Against eight measured equilibria, ωB97M-V's net reactions are 28 kJ/mol (109%) too favourable for the four in which HF replaces a borate's OH, and 6 (47%) off on average for the rest.", "Against the NBS tables (Wagman et al., J. Phys. Chem. Ref. Data 11, Suppl. 2, 1982), ωB97M-V in SMD hydrates a lone HF 14 kJ/mol (43%) too weakly, and a water 4 kJ/mol (16%) too strongly, which by itself makes the side with HF too high."], "members": [{"member": "SiH₂–SiH₂ in the ring SiH₂(SiH₂)₃", "ωB97M-V": -128.6, "PBE0-D3(BJ)": -109.4, "r²SCAN-D4": -124.6, "LC-ωPBE-D3(BJ)": -121.5, "CCSD(T)": -122.6, "ωB97M-V in C-PCM": -129.6}, {"member": "SiH₂–SiH₂ in the ring SiH₂(SiH₂)₄", "ωB97M-V": -85.5, "PBE0-D3(BJ)": -63.6, "r²SCAN-D4": -79.7, "LC-ωPBE-D3(BJ)": -72.8, "CCSD(T)": -76.9, "ωB97M-V in C-PCM": -85.3}, {"member": "SiH₂–SiH₂ in the ring SiH₂(SiH₂)₅", "ωB97M-V": -72.6, "PBE0-D3(BJ)": -49.2, "r²SCAN-D4": -65.0, "LC-ωPBE-D3(BJ)": -57.6, "CCSD(T)": -62.8, "ωB97M-V in C-PCM": -70.9}], "agreement": {"margin": 4.0, "all methods": {"on_each_member's_sign": {"agree": 3, "disagree": 0}, "on_each_pair's_order": {"agree": 3, "disagree": 0}}, "PBE0-D3(BJ) against ωB97M-V": {"on_each_member's_sign": {"agree": 3, "disagree": 0}, "on_each_pair's_order": {"agree": 3, "disagree": 0}, "mean_difference": 21.5, "mean_absolute_difference_as_percent_of_the_mean_size": 22.5, "mean_absolute_difference_in_changes_between_members_as_percent_of_their_mean_size": 7.5}, "r²SCAN-D4 against ωB97M-V": {"on_each_member's_sign": {"agree": 3, "disagree": 0}, "on_each_pair's_order": {"agree": 3, "disagree": 0}, "mean_difference": 5.8, "mean_absolute_difference_as_percent_of_the_mean_size": 6.1, "mean_absolute_difference_in_changes_between_members_as_percent_of_their_mean_size": 6.4}, "LC-ωPBE-D3(BJ) against ωB97M-V": {"on_each_member's_sign": {"agree": 3, "disagree": 0}, "on_each_pair's_order": {"agree": 3, "disagree": 0}, "mean_difference": 11.6, "mean_absolute_difference_as_percent_of_the_mean_size": 12.1, "mean_absolute_difference_in_changes_between_members_as_percent_of_their_mean_size": 14.1}, "CCSD(T) against ωB97M-V": {"on_each_member's_sign": {"agree": 3, "disagree": 0}, "on_each_pair's_order": {"agree": 3, "disagree": 0}, "mean_difference": 8.13, "mean_absolute_difference_as_percent_of_the_mean_size": 8.5, "mean_absolute_difference_in_changes_between_members_as_percent_of_their_mean_size": 6.8}, "ωB97M-V in C-PCM against ωB97M-V": {"on_each_member's_sign": {"agree": 3, "disagree": 0}, "on_each_pair's_order": {"agree": 3, "disagree": 0}, "mean_difference": 0.3, "mean_absolute_difference_as_percent_of_the_mean_size": 1.0, "mean_absolute_difference_in_changes_between_members_as_percent_of_their_mean_size": 4.8}}}]}